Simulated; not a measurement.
{"formula": "K2In2SnO6", "space_group": "C2/m", "property": "electric field gradients and quadrupole couplings", "method": {"name": "r²SCAN", "program": "dft", "known_error": "In our tests on 74 crystals, 83 quadrupole couplings of various elements lay typically 10% from the measured ones, and within 25% four times in five, though small ones can be far off."}, "notes": ["The gradients are for atoms at rest. Vzz is the tensor's principal value of largest size. A coupling is the size of eQVzz/h, for the isotope's tabulated quadrupole moment Q (Stone, IAEA, INDC(NDS)-0833, 2021). A site's number counts its element's sites in the structure's order.", "Spin–orbit coupling is left out, which can move the gradients at and beside In and Sn. In our tests it moved some heavy elements' by next to nothing, and Bi's in Bi₂Se₃ by over half.", "The remaining notes are on the crystal's structure and ground state.", "The gap in r²SCAN is typically 20 to 30% too narrow, by our tests."], "caution": "Some of these results are doubtful; see the notes after them.", "values": {"sites": {"K": {"Vzz_1e21_V_per_m2": -4.04, "asymmetry": 0.12, "isotope": "39K", "quadrupole_coupling_size_MHz": 5.9, "highest_NQR_line_MHz": 2.96}, "In": {"Vzz_1e21_V_per_m2": 7.69, "asymmetry": 0.12, "Vzz_axis": "at 63° to its shortest bond (to O)", "isotope": "115In", "quadrupole_coupling_size_MHz": 143, "highest_NQR_line_MHz": 23.9}, "Sn": {"Vzz_1e21_V_per_m2": 6.51, "asymmetry": 0.17}, "O1": {"Vzz_1e21_V_per_m2": 3.59, "asymmetry": 0.93, "isotope": "17O", "quadrupole_coupling_size_MHz": 2.22, "highest_NQR_line_MHz": 0.595}, "O2": {"Vzz_1e21_V_per_m2": -3.79, "asymmetry": 0.83, "isotope": "17O", "quadrupole_coupling_size_MHz": 2.34, "highest_NQR_line_MHz": 0.637}}}, "structure": {"cell": {"a": 5.625, "b": 9.681, "c": 6.549, "beta": 107.15}, "sites": [["K", "4g", 0, 0.17, 0], ["In", "4h", 0, 0.3347, 0.5], ["Sn", "2c", 0, 0, 0.5], ["O", "4i", 0.2563, 0, 0.3254], ["O", "8j", 0.218, 0.1615, 0.6756]], "relaxed_in": "r²SCAN", "starting_structure": "a calculated one from the Alexandria database"}, "ground_state": {"method": "r²SCAN", "program": "dft", "energy_above_hull_meV_per_atom": 0, "magnetic_order": "none"}, "notes_on_the_results": {"notes": ["By Löwdin's projections, In's p orbital along the axis of Vzz holds 0.41 electrons, and the two across it 0.41 each on average. These counts move charge from anions to cations, so they compare only between sites with like neighbours, and to about 0.03 electron. In our tests an imbalance of under 0.2 electron followed the gradient poorly.", "Where the asymmetry is near 1, Vzz's sign and axis say little."]}, "run_times": {"this_property": ["r²SCAN single point with electric field gradients (11 atoms, 245 k-points): 24 s on 4 vCPUs (Intel Xeon).", "r²SCAN single point (11 atoms, 245 k-points): 32 s on 4 vCPUs (Intel Xeon).", "Together these used 3.7 vCPU-minutes."]}}